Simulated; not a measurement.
{"formula": "LiCa2PaTe4", "space_group": "P2/m", "property": "band gap", "method": {"name": "HSE06, without phonons or spin–orbit coupling", "program": "dft", "known_error": "In our tests HSE06 left no gap in two magnets that are measured to have one of about 1 eV or more."}, "notes": ["The calculation keeps the crystal's symmetry, so it could miss a gap that needs orbitals or charges to order, or atoms to pair.", "The remaining notes are on the crystal's structure and ground state.", "Few compounds of Pa have been made, so a missing competing phase is likelier than usual.", "A partly filled 5f shell has several states in r²SCAN, and a calculation can end in one that is up to 0.1 eV per atom above the lowest, with another gap and another ranking of the magnetic orders. In our tests, r²SCAN's volumes for metals with moments on uranium, plutonium or americium ran from 6% too small to 15% too large.", "The ground state's moments on protactinium are the spins alone, without the orbital moments that spin–orbit coupling brings. The real moments on protactinium, and their order, may be quite different, and in many such metals they vanish.", "DFT can miss strong correlation in the 5f bands of protactinium, so the real states at the Fermi level may be quite different.", "r²SCAN+rVV10 can give a metal moments that are too large, or that the real one lacks, and can choose the wrong order."], "values": {"band_gap_eV": 0.0}, "structure": {"cell": {"a": 7.728, "b": 4.365, "c": 7.69, "beta": 108.46}, "sites": [["Li", "1a", 0, 0, 0], ["Ca", "1e", 0.5, 0.5, 0], ["Ca", "1g", 0.5, 0, 0.5], ["Pa", "1f", 0, 0.5, 0.5], ["Te", "2m", 0.2477, 0, 0.7555], ["Te", "2n", 0.2431, 0.5, 0.2455]], "relaxed_in": "r²SCAN+rVV10", "starting_structure": "a calculated one from the Alexandria database"}, "ground_state": {"method": "r²SCAN+rVV10", "program": "dft", "energy_above_hull_meV_per_atom": 56, "band_gap_eV": 0.0, "band_gap_with_spin_orbit_eV": 0.0, "magnetic_order": "antiferromagnetic"}, "notes_on_the_results": {"notes": ["The bands touch, cross or nearly do, so any gap is under 0.05 eV.", "The band edges aren't followed once the gap has closed, so how far the bands overlap or have crossed is unknown.", "The remaining notes are on the crystal's structure and ground state.", "Spin–orbit coupling takes the ground state's density of states at the Fermi level from 0.22 to 0.32 per eV per atom."]}, "run_times": {"this_property": ["HSE06 single point with band energies, 2 runs (16 atoms, 32 k-points, bands at 7 k-points, spin-polarised): 17 to 42 min each on 32 vCPUs (Intel Xeon).", "PBEsol+U single point, 3 runs (16 atoms, 6 k-points, spin-polarised): 11 s to 2.3 min each on 4 vCPUs (Intel Xeon), summing to 2.9 min.", "PBEsol+U search for the lowest filling of the orbitals (16 atoms, 6 k-points, spin-polarised, light settings): 45 s on 4 vCPUs (Intel Xeon).", "HSE06 single point with band energies, with its SCF unconverged, 4 runs (16 atoms, 32 k-points, bands at 7 k-points, spin-polarised): 4.0 to 9.1 min each on 32 vCPUs (Intel Xeon), summing to 25 min.", "Together these used 45 vCPU-hours."]}}